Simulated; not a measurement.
{"step": "Ge–H + HF → Ge–F + H₂", "site": "a dangling bond on Ge, backed by two O and one Ge", "place": "1.1 Å into the amorphous GeO₂ from interface 1, Ge(001) under GeO₂", "stack": "GeO₂ on Ge(001) (model 2)", "series": ["a molecule that takes the H off one passivated site (at H100, a dangling bond on Ge, backed by two O and one Ge) in a stack of GeO₂ on Ge(001) (model 2), by the molecule"], "model": "The clean cell has 192 atoms and is 11.4 × 11.4 Å in the plane. It repeats 18 Å of Ge and 10 Å of amorphous GeO₂, with no vacuum. In the plane the Ge has r²SCAN's lattice constant (a = 5.677 Å). The film is one small, fully bonded network of about 3.7 g/cm³, which stands in for the glass. The channel's atoms with one, two and three bonds to O number 3, 6 and 1 at interface 1, and 3, 3 and 4 at interface 2. The cell is one of 48 networks that were annealed by switching bonds under a model of springs, with four H atoms on chosen sorts of site. The learned potential PET-MAD relaxed the lowest, and r²SCAN chose among eight for a low energy, a clean gap, a small field in the channel and a usual density. The cell was aged until 47 anneals and pushes with PET-MAD proposed nothing that r²SCAN put 0.01 eV lower. r²SCAN then relaxed its atoms and its period. A real interface has many local structures, and this is only one.", "method": "Plane-wave PAW DFT in our DFT code, with waves that fade out about a cutoff of 510 eV and end at 561, the one k-point (¼, ¼, ¼) and 0.01 eV of Gaussian smearing. A model of springs sketched routes for this step, with its possible partners and the sides from which they meet. A learned potential followed those, and proposed 2 routes. The meta-GGA r²SCAN took a single point at each one's top, and relaxed the ends of each, with all atoms free in a fixed lattice. It ran a climbing-image nudged elastic band of five inner images on 1 of them. The screened hybrid HSE06 then relaxed that route's ends and band again. The values in the double range-separated hybrid HISS are single points on HSE06's structures. The values in r²SCAN+rVV10 and the GGA RPBE are single points on r²SCAN's structures. The periodic images of each stage's fitted dipole are removed by this study's own model of layered dielectrics. Every functional's start, top and end were solved with a search for lower electronic states. This is one step at one site of one model, and another mechanism can be lower. The energies have no vibrations, tunnelling or temperature.", "known_errors": "Against 10 measured activation energies of H₂'s reaction with dangling bonds and of the H's loss, with zero-point terms, HSE06 was 0.35 eV off on average (16% of their size). That missed our marks, but beat predicting no change between like cases. The others' mean misses were: HISS 0.36 eV (17%), r²SCAN 0.39 eV (18%). At the Si and Ge of a channel, its barriers counted from H₂ in the gas were on average 0.33 eV too low (21%), and its energies to free an H atom 0.48 eV too high (18%). Some of the measured barriers count from H₂ dissolved in the oxide, which could move that first error by 0.1 eV (6%) either way. Those are all in Si, SiGe, SiC or SiO₂, and no other material's, passivant's or step's energy was checked. In 162 cases drawn at random, a wider search from another seed found a top over 0.1 eV lower in r²SCAN for 11, by up to 1.05 eV (65% of its barrier). In 124 cases, VASP's r²SCAN barrier on the same structures differed by 0.01 eV on average (0.9%). A site alone was relaxed once from the clean stack's structure, with no search for lower forms. ", "conventions": "The reaction energy is the end's less the start's. Each is this route's own local minimum, with the reactants or the products side by side, and their lowest form can lie well under it. Atoms keep their numbers in the clean stack, but for added ones and the site's own H, which follow those, and z runs across the layers. Each near atom is given in one periodic image, so a bond may cross the cell's edge. An IAO charge is an atom's charge in our DFT code's intrinsic atomic orbitals.", "bonds_in_HSE06": {"broken": ["Ge99–H193", "F194–H195"], "formed": ["Ge99–F194", "H193–H195"]}, "barrier_eV": {"HSE06": 1.7, "HISS": 1.82, "r²SCAN": 1.57, "r²SCAN+rVV10": 1.57, "RPBE": 1.62}, "reverse_barrier_eV": {"HSE06": 1.29, "HISS": 1.41, "r²SCAN": 1.25, "r²SCAN+rVV10": 1.25, "RPBE": 1.2}, "reaction_energy_eV": {"HSE06": 0.41, "HISS": 0.41, "r²SCAN": 0.32, "r²SCAN+rVV10": 0.32, "RPBE": 0.42}, "eV over the neutral passivated site alone and HF in the gas": {"start": {"HSE06": -0.07, "HISS": -0.13, "r²SCAN": -0.3, "r²SCAN+rVV10": -0.46, "RPBE": 0.26}, "top": {"HSE06": 1.63, "HISS": 1.69, "r²SCAN": 1.27, "r²SCAN+rVV10": 1.1, "RPBE": 1.88}, "end": {"HSE06": 0.34, "HISS": 0.28, "r²SCAN": 0.02, "r²SCAN+rVV10": -0.14, "RPBE": 0.68}}, "eV over the neutral passivated site alone and H₂ in the gas": {"start": {"HSE06": 0.24, "HISS": 0.19, "r²SCAN": 0.25, "r²SCAN+rVV10": 0.14, "RPBE": 0.56}, "top": {"HSE06": 1.94, "HISS": 2.02, "r²SCAN": 1.82, "r²SCAN+rVV10": 1.71, "RPBE": 2.18}, "end": {"HSE06": 0.65, "HISS": 0.61, "r²SCAN": 0.57, "r²SCAN+rVV10": 0.46, "RPBE": 0.98}}, "reaction_energy_between_the_separated_parts_eV": {"HSE06": -0.32, "HISS": -0.33, "r²SCAN": -0.54, "r²SCAN+rVV10": -0.61, "RPBE": -0.3}, "agreement_of_the_functionals": {"spread_of_the_barrier": "0.25 eV, or 15% of HSE06's barrier", "all_give_the_reaction_energy_one_sign": true}, "paths": {"HSE06": {"distance_along_it_angstrom": [0.0, 0.2, 2.26, 4.3, 6.45, 7.89, 9.18], "uncorrected_energy_eV": [0.0, 0.0, 0.11, 0.49, 1.7, 0.49, 0.41], "lengths_angstrom": {"Ge99–H193": [1.52, 1.52, 1.51, 1.5, 1.77, 2.42, 2.37], "Ge99–F194": [4.5, 4.47, 3.71, 3.17, 2.14, 1.77, 1.75], "H193–H195": [2.51, 2.49, 2.13, 1.94, 0.97, 0.74, 0.75], "F194–H195": [0.94, 0.94, 0.95, 0.94, 1.2, 2.0, 2.47]}}, "r²SCAN": {"distance_along_it_angstrom": [0.0, 1.37, 3.38, 5.25, 6.98, 8.54, 9.84], "uncorrected_energy_eV": [0.0, 0.02, 0.16, 0.67, 1.58, 0.38, 0.32], "lengths_angstrom": {"Ge99–H193": [1.53, 1.52, 1.5, 1.51, 1.77, 2.44, 2.38], "Ge99–F194": [4.52, 4.26, 3.56, 2.94, 2.21, 1.77, 1.76], "H193–H195": [2.51, 2.3, 2.05, 1.85, 0.94, 0.74, 0.74], "F194–H195": [0.95, 0.95, 0.96, 0.94, 1.23, 2.02, 2.49]}}}, "hydrogen's_vibrations_in_r²SCAN": {"moving_atoms_with_all_others_held": ["H193", "H195"], "harmonic_modes_per_cm": {"start": [621, 630, 740, 754, 2120, 3445], "top": ["879i", 414, 1066, 1084, 1539, 2062], "end": [277, 360, 475, 778, 795, 4334]}, "zero_point_energy_to_add_eV": {"barrier": {"H": -0.133, "D": -0.094}, "reverse_barrier": {"H": -0.053, "D": -0.037}, "reaction_energy": {"H": -0.08, "D": -0.057}}}, "rates": {"about": "Estimates as (kT/h) exp(−barrier/kT), with any zero-point term above, and with no entropy or tunnelling. They are for atoms that already lie as at that end, so the supply of a reactant isn't in them. A barrier under 0.15 eV has none, nor has a path with no top between its ends, or an end that is held or that lies over a dip. The isotope ratio is from the harmonic partition functions of the modes above. An error of 0.1 eV is a factor of 18 at 125 °C, and of 6 at 400 °C.", "forward at 125 °C": {"log10_per_second": {"HSE06": -6.9, "HISS": -8.4, "r²SCAN": -5.3, "r²SCAN+rVV10": -5.3, "RPBE": -5.9}, "spread_in_decades": 3.1, "rate_over_that_with_D_for_every_moving_H": 3.5}, "forward at 400 °C": {"log10_per_second": {"HSE06": 1.4, "HISS": 0.5, "r²SCAN": 2.4, "r²SCAN+rVV10": 2.4, "RPBE": 2.0}, "spread_in_decades": 1.9, "rate_over_that_with_D_for_every_moving_H": 2.3}, "reverse at 125 °C": {"log10_per_second": {"HSE06": -2.7, "HISS": -4.3, "r²SCAN": -2.2, "r²SCAN+rVV10": -2.2, "RPBE": -1.6}, "spread_in_decades": 2.7, "rate_over_that_with_D_for_every_moving_H": 2.5}, "reverse at 400 °C": {"log10_per_second": {"HSE06": 3.9, "HISS": 3.0, "r²SCAN": 4.2, "r²SCAN+rVV10": 4.2, "RPBE": 4.6}, "spread_in_decades": 1.6, "rate_over_that_with_D_for_every_moving_H": 2.1}}, "electrons_in_HSE06": {"gap of Ge, eV": 0.67, "start": {"iao_charges": {"H193": -0.07, "F194": -0.51, "H195": 0.45, "Ge99": 0.96}}, "top": {"iao_charges": {"H193": -0.14, "F194": -0.52, "H195": 0.32, "Ge99": 1.16}}, "end": {"iao_charges": {"H193": -0.03, "F194": -0.52, "H195": 0.07, "Ge99": 1.28}}}, "ends_in_HSE06": {"start": [{"atom": "H193", "bonds_angstrom": {"Ge99": 1.523}}, {"atom": "F194", "bonds_angstrom": {"H195": 0.941}}, {"atom": "H195", "bonds_angstrom": {"F194": 0.941}}, {"atom": "Ge99", "bonds_angstrom": {"H193": 1.523, "O133": 1.763, "O165": 1.768, "Ge96": 2.442}, "bond_angles_degrees": [96.5, 104.7, 107.1, 114.1, 116.3, 118.0]}], "end": [{"atom": "H193", "bonds_angstrom": {"H195": 0.747}}, {"atom": "F194", "bonds_angstrom": {"Ge99": 1.749}}, {"atom": "H195", "bonds_angstrom": {"H193": 0.747}}, {"atom": "Ge99", "bonds_angstrom": {"O133": 1.746, "F194": 1.749, "O165": 1.756, "Ge96": 2.433}, "bond_angles_degrees": [99.9, 101.0, 101.6, 112.6, 116.2, 123.3]}]}, "near_atoms_in_HSE06_angstrom": {"start": {"H195": [1.2, 0.84, 1.72], "H193": [-0.14, -0.34, -0.05], "F194": [0.88, 0.69, 2.59], "Ge99": [-0.28, -1.06, -1.38], "O185": [-0.29, 2.63, 0.71], "O154": [2.09, 1.44, 0.41], "O165": [1.36, -1.59, -1.79], "O166": [2.09, -1.81, 1.12], "Ge119": [1.17, 2.83, -0.18], "O135": [-2.91, -0.57, -0.11], "O133": [-1.29, -2.5, -1.32], "O144": [-2.17, -0.09, 2.49], "Ge115": [-2.91, -1.27, 1.48], "O181": [0.62, 2.75, -1.82], "Ge96": [-1.57, 0.1, -3.1], "O189": [0.11, -2.03, 3.05], "O172": [-2.71, 1.22, -2.26], "Ge130": [-1.34, -3.61, 0.01], "O140": [0.23, -3.81, 0.72], "O180": [-2.29, -2.88, 1.3], "O157": [2.8, 1.41, -2.72], "Ge109": [3.69, 1.61, 1.15], "Ge118": [1.51, 2.48, -3.32], "O148": [-1.32, 2.43, 3.48], "Ge4": [-1.9, 0.86, 3.91], "Ge126": [1.77, -2.73, -3.05], "O137": [3.46, 2.24, 2.74], "O138": [0.21, -3.4, -3.49], "O161": [-0.76, -0.01, 4.9], "O150": [2.67, 0.65, 5.17]}, "top, those over 0.1 Å from the start": {"H195": [0.0, 0.0, 0.0], "H193": [0.12, 0.45, -0.84], "F194": [-0.34, -0.99, 0.58], "Ge99": [-0.32, -1.11, -1.55], "O185": [-0.11, 2.52, 0.81], "O154": [2.28, 1.4, 0.17], "O166": [2.2, -1.8, 1.16], "Ge119": [1.29, 2.79, -0.18], "O135": [-3.03, -0.6, -0.11], "O144": [-2.13, 0.04, 2.44], "O181": [0.66, 2.88, -1.8], "Ge96": [-1.66, 0.08, -3.2], "O189": [0.17, -1.94, 3.08], "O148": [-1.16, 2.42, 3.51], "O137": [3.29, 2.11, 2.72]}, "end, those over 0.1 Å from the start": {"H195": [0.99, 0.61, -1.32], "H193": [0.32, 0.92, -1.43], "F194": [-0.46, -0.78, 0.13], "Ge99": [-0.43, -1.32, -1.54], "O185": [-0.17, 2.66, 0.66], "O154": [2.26, 1.52, 0.18], "O165": [1.27, -1.74, -1.72], "Ge119": [1.31, 2.94, -0.19], "O135": [-3.26, -0.72, -0.07], "O133": [-1.46, -2.73, -1.41], "O144": [-2.08, 0.02, 2.36], "O181": [0.84, 3.2, -1.85], "Ge96": [-1.66, 0.04, -3.13], "O189": [0.14, -1.93, 3.02], "O172": [-2.64, 1.15, -2.13], "O148": [-1.09, 2.36, 3.46], "O137": [3.3, 2.17, 2.73]}}, "run_times": ["r²SCAN relaxation in our DFT code (192 atoms): 68 s on 16 vCPUs (AMD EPYC).", "r²SCAN single point with a search for lower states in our DFT code, 5 runs (192 to 194 atoms): 164 to 303 s each on 16 vCPUs (AMD EPYC, Intel Xeon).", "sketches of the reaction's routes from a model of springs: 3 s on 2 vCPUs (Intel Xeon).", "searches for saddles and their ends with a learned potential, and not DFT (194 atoms): 33 s on one shared H100.", "r²SCAN single point in our DFT code, 2 runs (194 atoms): 67 to 87 s each on 16 vCPUs (AMD EPYC).", "r²SCAN relaxation of a reaction's end in our DFT code, 5 runs (192 to 194 atoms): 148 to 325 s each on 16 vCPUs (AMD EPYC, Intel Xeon).", "r²SCAN elastic band in our DFT code (194 atoms): 1,428 s on 32 vCPUs (AMD EPYC 9755).", "HSE06 relaxation in our DFT code (192 atoms): 273 s on 32 vCPUs (AMD EPYC).", "HSE06 single point with a search for lower states in our DFT code (192 atoms): 41 s on one H200.", "HSE06 relaxation of a reaction's end in our DFT code, 2 runs (194 atoms): 186 to 208 s each on 32 vCPUs (AMD EPYC).", "HSE06 elastic band in our DFT code (194 atoms): 5,100 s on 32 vCPUs (Intel Xeon).", "HSE06 single point with a search for lower states in our DFT code, 3 runs (194 atoms): 789 to 886 s each on 32 vCPUs (AMD EPYC).", "HSE06 relaxation of a reaction's end in our DFT code (192 atoms): 19 s on one H100.", "HSE06 single point with a search for lower states in our DFT code (192 atoms): 42 s on one H100.", "HISS single point with a search for lower states in our DFT code, 3 runs (194 atoms): 800 to 2,800 s each on 32 vCPUs (AMD EPYC, Intel Xeon).", "HISS single point with a search for lower states in our DFT code (192 atoms): 61 s on one H200.", "HISS single point with a search for lower states in our DFT code (192 atoms): 57 s on one H100.", "RPBE single point with a search for lower states in our DFT code, 5 runs (192 to 194 atoms): 118 to 229 s each on 16 vCPUs (AMD EPYC, Intel Xeon).", "r²SCAN+rVV10 single point with a search for lower states in our DFT code, 5 runs (192 to 194 atoms): 173 to 325 s each on 16 vCPUs (AMD EPYC, Intel Xeon, Intel Xeon Platinum 8488C).", "r²SCAN displacements of hydrogen in our DFT code, 3 runs (194 atoms): 549 to 1,044 s each on 16 vCPUs (AMD EPYC, Intel Xeon, Intel Xeon 6975P-C)."]}